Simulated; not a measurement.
{"formula": "Sc2ZrZn", "space_group": "P4/mmm", "property": "electric field gradients and quadrupole couplings", "method": {"name": "r²SCAN", "program": "dft", "known_error": "In our tests on 74 crystals, none a known magnet or with a U, 83 quadrupole couplings lay typically 10% from the measured ones, but small ones can be far off, and in four salts with nearly degenerate d orbitals Fe's Mössbauer splittings were mostly 1.6 to 3 times too large."}, "notes": ["The gradients are for atoms at rest. Vzz is the tensor's principal value of largest size. A coupling is the size of eQVzz/h, for the isotope's tabulated quadrupole moment Q (Stone, IAEA, INDC(NDS)-0833, 2021).", "The gradients are those of the magnetic state, whose order, uneven filling of the orbitals or slight distortion can give a site a gradient or an asymmetry that the structure's symmetry forbids. Where it makes a site's atoms differ, the largest is given. An NQR line leaves out the hyperfine field of that order, which would split it."], "caution": "Some of these results are doubtful; see the notes after them.", "structure": {"cell": {"a": 3.238, "c": 8.086}, "sites": [["Sc", "2g", 0, 0, 0.2792], ["Zr", "1c", 0.5, 0.5, 0], ["Zn", "1d", 0.5, 0.5, 0.5]], "relaxed_in": "r²SCAN", "starting_structure": "a calculated one from the Alexandria database"}, "values": {"sites": {"Sc": {"Vzz_1e21_V_per_m2": -0.6, "asymmetry": 0.0, "Vzz_axis": "along c", "isotope": "45Sc", "quadrupole_coupling_size_MHz": 3.21, "highest_NQR_line_MHz": 0.688}, "Zr": {"Vzz_1e21_V_per_m2": -0.05, "asymmetry": 0.0, "isotope": "91Zr", "quadrupole_coupling_size_MHz": 0.213, "highest_NQR_line_MHz": 0.064}, "Zn": {"Vzz_1e21_V_per_m2": -1.93, "asymmetry": 0.0, "isotope": "67Zn", "quadrupole_coupling_size_MHz": 5.69, "highest_NQR_line_MHz": 1.71}}}, "ground_state": {"method": "r²SCAN", "program": "dft", "energy_above_hull_meV_per_atom": 33, "magnetic_order": "antiferromagnetic", "kind_of_order_is_decided_in_this_method": false}, "notes_on_the_results": {"notes": ["At Zr and Zn, a coarser mesh of k-points may change the gradient by up to a quarter, or by 0.04 × 10²¹ V/m² where it is small.", "The remaining notes are on the crystal's structure and ground state.", "The magnetic order is undecided, since the lowest states are too close to rank with confidence. Only some starts reach its moments, and DFT often gives such a metal moments that the real one lacks, so this one's may not be real."]}, "run_times": {"this_property": ["r²SCAN single point with electric field gradients, 2 runs (8 atoms, spin-polarised): 28 s (1,152 k-points) and 47 s (2,268 k-points) on 16 vCPUs (AMD EPYC)."]}}